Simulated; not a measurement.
{"formula": "La3Mg3IrPt2", "space_group": "P-62m", "property": "Mössbauer parameters", "of": {"nucleus": "193Ir"}, "method": {"name": "r²SCAN", "program": "dft", "known_error": "These runs use's own PAW data, which differ from the ground state's."}, "notes": ["Spin–orbit coupling is left out, which can move the gradients at and beside Ir and Pt. In our tests it moved some heavy elements' by next to nothing, and Bi's in Bi₂Se₃ by over half."], "structure": {"cell": {"a": 7.57, "c": 4.222}, "sites": [["La", "3f", 0.4094, 0, 0], ["Mg", "3g", 0.7671, 0, 0.5], ["Ir", "1a", 0, 0, 0], ["Pt", "2d", "1/3", "2/3", 0.5]], "relaxed_in": "r²SCAN", "starting_structure": "a calculated one from the Open Quantum Materials Database"}, "values": {"sites": {"Ir": {"isomer_shift_mm_per_s": 1.59, "quadrupole_splitting_mm_per_s": 0.5, "Vzz_1e21_V_per_m2": 3.27, "asymmetry": 0, "Vzz_axis": "along c"}}}, "ground_state": {"method": "r²SCAN", "program": "dft", "energy_above_hull_meV_per_atom": 9, "magnetic_order": "none"}, "notes_on_the_results": {"notes": ["The parameters are for atoms at rest. Velocities are for the γ ray of 73 keV. The splitting has the sign of eQVzz, for the ground level's tabulated quadrupole moment Q of +751 mb (Stone, IAEA, INDC(NDS)-0833, 2021).", "At Ir, a coarser mesh of k-points changes the quadrupole splitting by 0.04 mm/s.", "By Löwdin's projections in the DFT code, Ir's d orbitals hold 8.53 electrons, and dxy + dx²−y² − (dxz + dyz)/2 − dz² is −0.10, with z along the axis of Vzz. These counts move charge from anions to cations, so they compare only between sites with like neighbours, and to about 0.03 electron. A positive imbalance makes Vzz more positive, but uneven p orbitals, which aren't counted, often outweigh it.", "The isomer shift is against Ir metal, from the density at the nucleus by a straight line that is fitted to the measured shifts of 7 sites. So few sites make the known error itself unsure, and five of them are complex ions, which we calculated in salts of our own choice."]}, "run_times": {"this_property": ["r²SCAN single point with electric field gradients (9 atoms, 2,299 k-points): 2.8 min on 4 vCPUs (Intel Xeon).", "r²SCAN single point with electric field gradients on a coarser k-mesh as a check (9 atoms, 1,215 k-points): 1.9 min on 4 vCPUs (Intel Xeon).", "r²SCAN single point (9 atoms, 588 k-points): 36 s on 4 vCPUs (AMD EPYC).", "Together these used 21 vCPU-minutes."]}}